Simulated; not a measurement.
{"formula": "Rb2Pa2PuTe6", "space_group": "C2/m", "property": "Bader charges", "method": {"name": "r²SCAN+rVV10, with Bader's analysis of the density", "program": "our DFT code", "known_error": "In our tests on over 100 crystals, our DFT code's and VASP's mean charges of an element differed by 0.01 e in the median, and by about 0.3 e at most, in perchlorates, where our DFT code's match a calculation with all the electrons."}, "notes": ["A Bader charge is not an oxidation state: in a salt it's usually smaller, and in an alloy it also counts how the atoms share the space.", "Our own script averages the atoms' charges, and gives any maximum of the density on a bond between two like atoms of a non-metal or metalloid to those atoms.", "Electrons between the atoms, as in an electride, count as an atom's unless the density has a maximum there.", "The values leave out spin–orbit coupling.", "The remaining notes are on the crystal's structure and ground state.", "Few compounds of Pa have been made, so a missing competing phase is likelier than usual.", "A partly filled 5f shell has several states in r²SCAN, and a calculation can end in one that is up to 0.1 eV per atom above the lowest, with another gap and another ranking of the magnetic orders. In our tests, r²SCAN's volumes for metals with moments on uranium, plutonium or americium ran from 6% too small to 15% too large.", "DFT can miss strong correlation in the 5f bands of protactinium and plutonium, so the real states at the Fermi level may be quite different.", "r²SCAN+rVV10 can give a metal moments that are too large, or that the real one lacks, and can choose the wrong order."], "caution": "The crystal's structure or ground state is in some doubt; see the notes after the results.", "structure": {"cell": {"a": 7.81, "b": 13.554, "c": 8.948, "beta": 106.62}, "sites": [["Rb", "4g", 0, 0.1637, 0], ["Pa", "4h", 0, 0.3322, 0.5], ["Pu", "2c", 0, 0, 0.5], ["Te", "4i", 0.2778, 0, 0.2958], ["Te", "8j", 0.2387, 0.1695, 0.7048]], "relaxed_in": "r²SCAN+rVV10", "starting_structure": "a calculated one from the Alexandria database"}, "values": {"mean_charges_e": {"Rb": 0.8, "Pa": 1.89, "Pu": 1.5, "Te": -1.15}, "mean_basin_volumes_Å3": {"Rb": 30.7, "Pa": 23.9, "Pu": 24.4, "Te": 50.3}}, "ground_state": {"method": "r²SCAN+rVV10", "program": "our DFT code", "energy_above_hull_meV_per_atom": 19, "magnetic_order": "ferromagnetic", "kind_of_order_is_decided_in_this_method": false}, "notes_on_the_results": {"notes": ["The basins leave out 4% of the cell, where the density is under 0.001 electrons per bohr³.", "The remaining notes are on the crystal's structure and ground state.", "The ground state's moments on protactinium and plutonium are the spins alone, without the orbital moments that spin–orbit coupling brings. The real moments on protactinium and plutonium, and their order, may be quite different, and in many such metals they vanish.", "The magnetic order is undecided, since an order that lay near or below parallel spins in rougher runs has no final run on this structure.", "Relaxing the crystal in its magnetic order failed or led to another order, so its structure is not its own minimum.", "A distortion to a lower symmetry shifts atoms by up to 0.02 Å, which is averaged out in the structure that is given.", "Spin–orbit coupling takes the ground state's density of states at the Fermi level from 0.52 to 0.98 per eV per atom. So large a change may come from a sharp peak, and is then unreliable."]}, "run_times": {"this_property": ["Our DFT code, r²SCAN+rVV10 single point with Bader charges, with its SCF unconverged (22 atoms, 120 k-points, spin-polarised): 56 min on 16 vCPUs (Intel Xeon).", "Our DFT code, r²SCAN+rVV10 single point with Bader charges (22 atoms, 120 k-points, spin-polarised): 1.8 h on 32 vCPUs (Intel Xeon).", "Together these used 72 vCPU-hours."]}}